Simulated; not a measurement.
{"formula": "Sr2GdOsO6", "space_group": "P2_1/c", "property": "orbital make-up of the electronic states", "method": {"name": "r²SCAN, with Löwdin's projections of the states", "program": "our DFT code", "known_error": "In our tests on 61 crystals, our DFT code and VASP agreed within 0.05 eV on a centre and 1 point on a share nine times in ten, but another choice of orbitals often changes a share by 10 to 60% of itself, and typically moves a centre by 0.1 eV, or by 0.3 for an early metal's d and 0.7 for a metal's p."}, "notes": ["Our DFT code projects the states on free atoms' orbitals, made orthogonal by Löwdin's method, and our own script averages over energy, so counts and shares are approximate.", "A shell's centre is the mean energy of the middle 80% of its filled states, over all its element's atoms, and its marks are the means around their 10% and 90% points. Its count includes its share of the bonds, so a formally empty shell has one too.", "What a shell has below the lowest energy that is counted, as in the 2s bands of N, O and F, is left out, so its count can be short.", "r²SCAN puts Gd's filled 4f states about 3 eV too high, and its empty ones too low.", "Energies are from the valence-band top, and states are counted down to −12 eV. A shell may have gaps between its marks, so its centre is a mean and needn't be a level. Weight in a distant band can pull a mark far out, and the centre too.", "The shares of the highest filled and the lowest empty state are means over any states that are degenerate with them. Those within 0.3 eV can differ, since a flatter band nearby can outweigh that state.", "The rest of the states lies in shells that aren't named, such as most elements' outer s, or in no orbital, as between the atoms. Most metals' empty p shells aren't projected on, so their neighbours' counts and shares take in part of that weight.", "The empty d shell of Sr is projected on for the shares, and not for the counts.", "The d shells of Sr and Gd are wide enough to take in part of the neighbours' states, so their weight in the filled states can be too high.", "These states are calculated without spin–orbit coupling, which would split Gd 4f and Os 5d.", "The remaining notes are on the crystal's structure and ground state.", "The magnetic orders were compared without spin–orbit coupling, which is strong on Os, and can change which is lowest.", "r²SCAN can choose the wrong magnetic order, or give one to a crystal that really has none."], "caution": "The crystal's structure or ground state is in some doubt; see the notes after the results.", "values": {"filled_shells": {"Gd 5d": {"electrons_per_atom": 1.3, "centre_eV": -3.92, "lower_mark_eV": -6.2, "upper_mark_eV": -1.7}, "Gd 4f": {"electrons_per_atom": 7.1, "centre_eV": -3.27, "lower_mark_eV": -3.8, "upper_mark_eV": -2.5}, "Os 5d": {"electrons_per_atom": 5.2, "centre_eV": -4.42, "lower_mark_eV": -6.3, "upper_mark_eV": -0.3}, "O 2p": {"electrons_per_atom": 5.0, "centre_eV": -3.44, "lower_mark_eV": -5.9, "upper_mark_eV": -1.7}}, "shares_within_0.3_eV_of_the_valence_band_top_percent": {"Os 5d": 47, "O 2p": 45, "Sr 4d": 3, "Gd 5d": 1, "Gd 4f": 1, "the rest": 3}, "shares_within_0.3_eV_of_the_conduction_band_bottom_percent": {"Os 5d": 65, "O 2p": 17, "Gd 5d": 13, "Sr 4d": 3, "the rest": 2}, "shares_of_the_highest_filled_state_percent": {"O 2p": 49, "Os 5d": 46, "Sr 4d": 2, "Gd 5d": 1, "the rest": 2}, "shares_of_the_lowest_empty_state_percent": {"Os 5d": 66, "Gd 5d": 16, "O 2p": 12, "Sr 4d": 4, "the rest": 1}}, "structure": {"cell": {"a": 5.806, "b": 5.879, "c": 10.048, "beta": 124.88}, "sites": [["Sr", "4e", 0.26, 0.0386, 0.7506], ["Gd", "2a", 0, 0, 0], ["Os", "2d", 0.5, 0, 0.5], ["O", "4e", 0.1893, 0.0226, 0.2687], ["O", "4e", 0.2709, 0.6952, 0.0408], ["O", "4e", 0.3523, 0.229, 0.0437]], "relaxed_in": "r²SCAN", "starting_structure": "a calculated one from the Open Quantum Materials Database"}, "ground_state": {"method": "r²SCAN", "program": "our DFT code", "energy_above_hull_meV_per_atom": 0, "magnetic_order": "antiferromagnetic"}, "notes_on_the_results": {"notes": ["The remaining notes are on the crystal's structure and ground state.", "Without a U, the gap in r²SCAN of a compound with moments on an open d shell can be several times too narrow."]}, "run_times": {"this_property": ["Our DFT code, r²SCAN single point with density of states, 2 runs (40 atoms, 4×4×4 k-mesh, 7×7×7 k-mesh for the density of states, spin-polarised): 4.3 to 6.5 min each on 16 vCPUs.", "Of these, the runs added for the analysis of the shells (methods run: r²SCAN) used 68 vCPU-minutes.", "Of these, the runs added for the analysis of the band edges (methods run: r²SCAN) used 1.7 vCPU-hours.", "A calculation may also rest on runs that weren't added for it."]}}